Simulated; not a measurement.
{"formula": "ScHfSnC", "space_group": "P-3m1", "property": "Bader charges", "method": {"name": "r²SCAN, with Bader's analysis of the density", "program": "our DFT code", "known_error": "In our tests on over 100 crystals, our DFT code's and VASP's mean charges of an element differed by 0.01 e in the median, and by about 0.3 e at most, in perchlorates, where our DFT code's match a calculation with all the electrons."}, "notes": ["A Bader charge is not an oxidation state: in a salt it's usually smaller, and in an alloy it also counts how the atoms share the space.", "Our own script averages the atoms' charges, and gives any maximum of the density on a bond between two like atoms of a non-metal or metalloid to those atoms.", "Electrons between the atoms, as in an electride, count as an atom's unless the density has a maximum there.", "The values leave out spin–orbit coupling."], "values": {"mean_charges_e": {"Sc": 1.63, "Hf": 1.66, "Sn": -1.02, "C": -2.27}, "mean_basin_volumes_Å3": {"Sc": 10.8, "Hf": 13.8, "Sn": 30.1, "C": 16.2}}, "structure": {"cell": {"a": 3.358, "c": 14.546}, "sites": [["Sc", "2d", "1/3", "2/3", 0.0827], ["Hf", "2d", "1/3", "2/3", 0.4163], ["Sn", "2d", "1/3", "2/3", 0.7472], ["C", "1a", 0, 0, 0], ["C", "1b", 0, 0, 0.5]], "relaxed_in": "r²SCAN", "starting_structure": "a calculated one from the Open Quantum Materials Database"}, "ground_state": {"method": "r²SCAN", "program": "our DFT code", "energy_above_hull_meV_per_atom": 75, "magnetic_order": "none"}, "run_times": {"this_property": ["Our DFT code, r²SCAN single point with Bader charges (8 atoms, 900 k-points): 31 s on 4 vCPUs (Intel Xeon)."]}}